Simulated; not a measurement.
{"material": "amorphous Al₂Zr₂O₇ on GaN", "family": "amorphous insulators on GaN and silicon carbide", "design": {"channel": "GaN", "host": "Zr", "guest": "Al", "share": 0.5, "nitrogen": 0}, "what": "one periodic stack of amorphous Al₂Zr₂O₇ and GaN(0001), with two interfaces", "formula": "Al20Ga120Zr20H18N120O79", "method": "Quenched from the melt with the learned potential PET-MAD, and partly relaxed in r²SCAN with the channel's inner planes held. The barriers use this stack's line-up, HSE06 edges for the channel, and dielectric-dependent PBE0 edges for the vibrating glass. The channel is two mirrored halves, whose backs are capped with hydrogen and face each other across a gap.", "check_against_measurements": {"summary": "Barriers for holes were compared with 18 photoemission values from three groups, mostly of simple oxides on GaN. A change of insulator within one group's values was 0.63 eV off, against 1.03 eV for predicting no change, but among the metal oxides alone it was hardly better than predicting no change. Barriers for electrons failed the same check (1.6 eV off, no better than no change), and oxynitrides, the interface's own dipole and the other properties are unchecked.", "properties": {"barrier for holes": {"bar": "missed, with an error in a change of 0.63 eV, where 0.5 was allowed and predicting no change gives 1.03", "least_change_taken_as_resolved": "0.65 eV"}}, "failed": {"barrier for electrons": "an error in a change of 1.63 eV, against a bar of 0.50 and 1.60 for predicting no change"}}, "known_limit": "Against 12 measured cases on GaN and SiC, ten of this method's conduction edges were within about 0.8 eV, as often high as low. MgO's was about 3 eV too low, and that of an oxide of Al and Ti 1.5 eV too high. So a change in the barrier for electrons between insulators was no better than predicting none.", "caveats": ["By our own rule, a cell is partly crystallised if its cations' strongest Bragg peak is over half a perfect crystal's. Glassy ones have 0.15 to 0.4 of it, and some lie between.", "The hybrid's gaps of these glasses can miss those of real films by about 2 eV either way. Silica's is 9.9 eV against a measured 8.9 (Afanas'ev and Stesmans, 2000), and MgO's barriers on GaN are 2.3 eV for holes and 0.1 for electrons, against a measured 1.2 and 2.8 (Supardan and colleagues, 2019)."], "against_photoemission": "This very pair wasn't compared. In the check's Al₂O₃ on GaN, the insulator's conduction edge over the channel's valence edge is 0.13 eV above the median of 3 series of measurements (whose values span 0.8 eV), and the barrier for holes is within 0.1 eV of the median of 2 series of measurements (whose values span 0.8 eV). In the check's Al₀.₆₄Ti₀.₃₆O₁.₆₈ on GaN, the insulator's conduction edge over the channel's valence edge is 1.55 eV above one group's measured value, and the barrier for holes is 0.66 eV above one group's measured value. In the check's ZrO₂ on GaN, the insulator's conduction edge over the channel's valence edge is 0.32 eV below one group's measured value, and the barrier for holes is 0.75 eV above one group's measured value. This design may miss by another amount.", "quench_ps": 13.8, "partly_crystallised": false, "strongest_bragg_peak_of_the_cations": 0.209, "barriers_ev": {"electrons": 1.755, "holes": 1.422}, "r2scan_gap_at_one_k_point_ev": 2.329, "largest_force_left_ev_angstrom": 0.059, "structure_from_learned_potential": {"lattice_angstrom": [[9.567, 5.524, 0.0], [-9.567, 5.524, 0.0], [0.0, 0.0, 44.072]], "sites_fractional": [["Ga", 0.0145, 0.5034, 0.6385], ["Ga", 0.1738, 0.8373, 0.6349], ["Ga", 0.0028, 0.9969, 0.6347], ["Ga", 0.1703, 0.3335, 0.637], ["Ga", 0.3428, 0.6697, 0.6363], ["Ga", 0.338, 0.1694, 0.6348], ["Ga", 0.5035, 0.4994, 0.6373], ["Ga", 0.6727, 0.843, 0.6338], ["Ga", 0.504, 0.9984, 0.6378], ["Ga", 0.6731, 0.3302, 0.6375], ["Ga", 0.8375, 0.6668, 0.6374], ["Ga", 0.8443, 0.1693, 0.6367], ["N", 0.1749, 0.6706, 0.6224], ["N", 0.3402, 0.0043, 0.6214], ["N", 0.1693, 0.1664, 0.6219], ["N", 0.339, 0.5003, 0.6225], ["N", 0.5017, 0.8351, 0.6204], ["N", 0.5081, 0.3358, 0.622], ["N", 0.6699, 0.669, 0.6237], ["N", 0.8427, 0.0048, 0.6199], ["N", 0.6726, 0.1649, 0.6234], ["N", 0.8419, 0.5001, 0.624], ["N", 0.0024, 0.8292, 0.6214], ["N", 0.0082, 0.3381, 0.6214], ["Ga", 0.1674, 0.6666, 0.578], ["Ga", 0.3346, 0.0006, 0.5775], ["Ga", 0.1666, 0.1668, 0.5775], ["Ga", 0.334, 0.5, 0.578], ["Ga", 0.4994, 0.8338, 0.5771], ["Ga", 0.5014, 0.3339, 0.5777], ["Ga", 0.6669, 0.6667, 0.5782], ["Ga", 0.8347, 0.0013, 0.5767], ["Ga", 0.6673, 0.166, 0.5784], ["Ga", 0.8351, 0.4998, 0.5787], ["Ga", 0.9999, 0.8324, 0.5773], ["Ga", 0.001, 0.3341, 0.5778], ["N", 0.0, 0.5, 0.5632], ["N", 0.1667, 0.8333, 0.5632], ["N", 0.0, 0.0, 0.5632], ["N", 0.1667, 0.3333, 0.5632], ["N", 0.3333, 0.6667, 0.5632], ["N", 0.3333, 0.1667, 0.5632], ["N", 0.5, 0.5, 0.5632], ["N", 0.6667, 0.8333, 0.5632], ["N", 0.5, 0.0, 0.5632], ["N", 0.6667, 0.3333, 0.5632], ["N", 0.8333, 0.6667, 0.5632], ["N", 0.8333, 0.1667, 0.5632], ["Ga", 0.0, 0.5, 0.5188], ["Ga", 0.1667, 0.8333, 0.5188], ["Ga", 0.0, 0.0, 0.5188], ["Ga", 0.1667, 0.3333, 0.5188], ["Ga", 0.3333, 0.6667, 0.5188], ["Ga", 0.3333, 0.1667, 0.5188], ["Ga", 0.5, 0.5, 0.5188], ["Ga", 0.6667, 0.8333, 0.5188], ["Ga", 0.5, 0.0, 0.5188], ["Ga", 0.6667, 0.3333, 0.5188], ["Ga", 0.8333, 0.6667, 0.5188], ["Ga", 0.8333, 0.1667, 0.5188], ["N", 0.1667, 0.6667, 0.5042], ["N", 0.3333, 1.0, 0.5042], ["N", 0.1667, 0.1667, 0.5042], ["N", 0.3333, 0.5, 0.5042], ["N", 0.5, 0.8333, 0.5042], ["N", 0.5, 0.3333, 0.5042], ["N", 0.6667, 0.6667, 0.5042], ["N", 0.8333, 1.0, 0.5042], ["N", 0.6667, 0.1667, 0.5042], ["N", 0.8333, 0.5, 0.5042], ["N", 0.0, 0.8333, 0.5042], ["N", 1.0, 0.3333, 0.5042], ["Ga", 0.1667, 0.6667, 0.4598], ["Ga", 0.3333, 1.0, 0.4598], ["Ga", 0.1667, 0.1667, 0.4598], ["Ga", 0.3333, 0.5, 0.4598], ["Ga", 0.5, 0.8333, 0.4598], ["Ga", 0.5, 0.3333, 0.4598], ["Ga", 0.6667, 0.6667, 0.4598], ["Ga", 0.8333, 1.0, 0.4598], ["Ga", 0.6667, 0.1667, 0.4598], ["Ga", 0.8333, 0.5, 0.4598], ["Ga", 0.0, 0.8333, 0.4598], ["Ga", 1.0, 0.3333, 0.4598], ["N", 0.0, 0.5, 0.4453], ["N", 0.1667, 0.8333, 0.4453], ["N", 0.0, 0.0, 0.4453], ["N", 0.1667, 0.3333, 0.4453], ["N", 0.3333, 0.6667, 0.4453], ["N", 0.3333, 0.1667, 0.4453], ["N", 0.5, 0.5, 0.4453], ["N", 0.6667, 0.8333, 0.4453], ["N", 0.5, 0.0, 0.4453], ["N", 0.6667, 0.3333, 0.4453], ["N", 0.8333, 0.6667, 0.4453], ["N", 0.8333, 0.1667, 0.4453], ["Ga", 0.0, 0.5, 0.4009], ["Ga", 0.1667, 0.8333, 0.4009], ["Ga", 0.0, 0.0, 0.4009], ["Ga", 0.1667, 0.3333, 0.4009], ["Ga", 0.3333, 0.6667, 0.4009], ["Ga", 0.3333, 0.1667, 0.4009], ["Ga", 0.5, 0.5, 0.4009], ["Ga", 0.6667, 0.8333, 0.4009], ["Ga", 0.5, 0.0, 0.4009], ["Ga", 0.6667, 0.3333, 0.4009], ["Ga", 0.8333, 0.6667, 0.4009], ["Ga", 0.8333, 0.1667, 0.4009], ["N", 0.1667, 0.6667, 0.3864], ["N", 0.3333, 1.0, 0.3864], ["N", 0.1667, 0.1667, 0.3864], ["N", 0.3333, 0.5, 0.3864], ["N", 0.5, 0.8333, 0.3864], ["N", 0.5, 0.3333, 0.3864], ["N", 0.6667, 0.6667, 0.3864], ["N", 0.8333, 1.0, 0.3864], ["N", 0.6667, 0.1667, 0.3864], ["N", 0.8333, 0.5, 0.3864], ["N", 0.0, 0.8333, 0.3864], ["N", 1.0, 0.3333, 0.3864], ["H", 0.3333, 1.0, 0.3632], ["H", 0.1667, 0.1667, 0.3632], ["H", 0.3333, 0.5, 0.3632], ["H", 0.5, 0.8333, 0.3632], ["H", 0.6667, 0.6667, 0.3632], ["H", 0.6667, 0.1667, 0.3632], ["H", 0.8333, 0.5, 0.3632], ["H", 0.0, 0.8333, 0.3632], ["H", 1.0, 0.3333, 0.3632], ["Ga", 0.0007, 0.4983, 0.0001], ["Ga", 0.1649, 0.8274, 0.9998], ["Ga", 0.9995, 0.9944, 0.002], ["Ga", 0.1647, 0.3292, 0.001], ["Ga", 0.3353, 0.6724, 0.9986], ["Ga", 0.3294, 0.1661, 0.0028], ["Ga", 0.4998, 0.5028, 0.9997], ["Ga", 0.6647, 0.8419, 0.9966], ["Ga", 0.4962, 0.0031, 0.9989], ["Ga", 0.6607, 0.3335, 0.9992], ["Ga", 0.8291, 0.6644, 0.9998], ["Ga", 0.8345, 0.1715, 0.0011], ["N", 0.1665, 0.6642, 0.015], ["N", 0.3285, 0.9968, 0.0146], ["N", 0.1629, 0.1636, 0.0162], ["N", 0.3306, 0.5015, 0.0131], ["N", 0.5005, 0.8385, 0.0139], ["N", 0.4963, 0.3346, 0.0156], ["N", 0.6671, 0.6754, 0.0135], ["N", 0.8339, 0.0014, 0.0135], ["N", 0.6642, 0.1677, 0.0139], ["N", 0.831, 0.4974, 0.0134], ["N", 0.998, 0.8272, 0.0152], ["N", 0.001, 0.3337, 0.0156], ["Ga", 0.1671, 0.6664, 0.0588], ["Ga", 0.3327, 0.9988, 0.0589], ["Ga", 0.1663, 0.1664, 0.0598], ["Ga", 0.3332, 0.5007, 0.0581], ["Ga", 0.5005, 0.834, 0.0582], ["Ga", 0.5001, 0.3341, 0.0593], ["Ga", 0.6672, 0.6688, 0.0581], ["Ga", 0.8326, 0.9994, 0.0584], ["Ga", 0.6659, 0.1668, 0.0585], ["Ga", 0.8332, 0.4995, 0.0583], ["Ga", 0.0, 0.832, 0.0591], ["Ga", 0.0004, 0.3336, 0.0593], ["N", 0.0, 0.5, 0.0735], ["N", 0.1667, 0.8333, 0.0735], ["N", 0.0, 0.0, 0.0735], ["N", 0.1667, 0.3333, 0.0735], ["N", 0.3333, 0.6667, 0.0735], ["N", 0.3333, 0.1667, 0.0735], ["N", 0.5, 0.5, 0.0735], ["N", 0.6667, 0.8333, 0.0735], ["N", 0.5, 0.0, 0.0735], ["N", 0.6667, 0.3333, 0.0735], ["N", 0.8333, 0.6667, 0.0735], ["N", 0.8333, 0.1667, 0.0735], ["Ga", 0.0, 0.5, 0.1179], ["Ga", 0.1667, 0.8333, 0.1179], ["Ga", 0.0, 0.0, 0.1179], ["Ga", 0.1667, 0.3333, 0.1179], ["Ga", 0.3333, 0.6667, 0.1179], ["Ga", 0.3333, 0.1667, 0.1179], ["Ga", 0.5, 0.5, 0.1179], ["Ga", 0.6667, 0.8333, 0.1179], ["Ga", 0.5, 0.0, 0.1179], ["Ga", 0.6667, 0.3333, 0.1179], ["Ga", 0.8333, 0.6667, 0.1179], ["Ga", 0.8333, 0.1667, 0.1179], ["N", 0.1667, 0.6667, 0.1324], ["N", 0.3333, 1.0, 0.1324], ["N", 0.1667, 0.1667, 0.1324], ["N", 0.3333, 0.5, 0.1324], ["N", 0.5, 0.8333, 0.1324], ["N", 0.5, 0.3333, 0.1324], ["N", 0.6667, 0.6667, 0.1324], ["N", 0.8333, 1.0, 0.1324], ["N", 0.6667, 0.1667, 0.1324], ["N", 0.8333, 0.5, 0.1324], ["N", 0.0, 0.8333, 0.1324], ["N", 1.0, 0.3333, 0.1324], ["Ga", 0.1667, 0.6667, 0.1768], ["Ga", 0.3333, 1.0, 0.1768], ["Ga", 0.1667, 0.1667, 0.1768], ["Ga", 0.3333, 0.5, 0.1768], ["Ga", 0.5, 0.8333, 0.1768], ["Ga", 0.5, 0.3333, 0.1768], ["Ga", 0.6667, 0.6667, 0.1768], ["Ga", 0.8333, 1.0, 0.1768], ["Ga", 0.6667, 0.1667, 0.1768], ["Ga", 0.8333, 0.5, 0.1768], ["Ga", 0.0, 0.8333, 0.1768], ["Ga", 1.0, 0.3333, 0.1768], ["N", 0.0, 0.5, 0.1913], ["N", 0.1667, 0.8333, 0.1913], ["N", 0.0, 0.0, 0.1913], ["N", 0.1667, 0.3333, 0.1913], ["N", 0.3333, 0.6667, 0.1913], ["N", 0.3333, 0.1667, 0.1913], ["N", 0.5, 0.5, 0.1913], ["N", 0.6667, 0.8333, 0.1913], ["N", 0.5, 0.0, 0.1913], ["N", 0.6667, 0.3333, 0.1913], ["N", 0.8333, 0.6667, 0.1913], ["N", 0.8333, 0.1667, 0.1913], ["Ga", 0.0, 0.5, 0.2357], ["Ga", 0.1667, 0.8333, 0.2357], ["Ga", 0.0, 0.0, 0.2357], ["Ga", 0.1667, 0.3333, 0.2357], ["Ga", 0.3333, 0.6667, 0.2357], ["Ga", 0.3333, 0.1667, 0.2357], ["Ga", 0.5, 0.5, 0.2357], ["Ga", 0.6667, 0.8333, 0.2357], ["Ga", 0.5, 0.0, 0.2357], ["Ga", 0.6667, 0.3333, 0.2357], ["Ga", 0.8333, 0.6667, 0.2357], ["Ga", 0.8333, 0.1667, 0.2357], ["N", 0.1667, 0.6667, 0.2502], ["N", 0.3333, 1.0, 0.2502], ["N", 0.1667, 0.1667, 0.2502], ["N", 0.3333, 0.5, 0.2502], ["N", 0.5, 0.8333, 0.2502], ["N", 0.5, 0.3333, 0.2502], ["N", 0.6667, 0.6667, 0.2502], ["N", 0.8333, 1.0, 0.2502], ["N", 0.6667, 0.1667, 0.2502], ["N", 0.8333, 0.5, 0.2502], ["N", 0.0, 0.8333, 0.2502], ["N", 1.0, 0.3333, 0.2502], ["H", 0.3333, 1.0, 0.2734], ["H", 0.1667, 0.1667, 0.2734], ["H", 0.3333, 0.5, 0.2734], ["H", 0.5, 0.8333, 0.2734], ["H", 0.6667, 0.6667, 0.2734], ["H", 0.6667, 0.1667, 0.2734], ["H", 0.8333, 0.5, 0.2734], ["H", 0.0, 0.8333, 0.2734], ["H", 1.0, 0.3333, 0.2734], ["O", 0.5432, 0.8384, 0.7569], ["Zr", 0.8494, 0.0079, 0.7022], ["O", 0.7441, 0.4219, 0.9054], ["O", 0.1941, 0.1696, 0.9047], ["O", 0.1779, 0.9889, 0.857], ["O", 0.4654, 0.2395, 0.9062], ["O", 0.4077, 0.282, 0.8538], ["O", 0.4693, 0.993, 0.6795], ["O", 0.3212, 0.7731, 0.7258], ["O", 0.8217, 0.6471, 0.6804], ["O", 0.3624, 0.4278, 0.8091], ["O", 0.6697, 0.0864, 0.912], ["O", 0.8744, 0.0194, 0.7792], ["Al", 0.1563, 0.1343, 0.9434], ["O", 0.5723, 0.3669, 0.7968], ["Zr", 0.2232, 0.9492, 0.8149], ["O", 0.0318, 0.127, 0.839], ["O", 0.6765, 0.9209, 0.6706], ["Al", 0.6121, 0.4854, 0.7664], ["O", 0.332, 0.9243, 0.7765], ["O", 0.1436, 0.2757, 0.9598], ["Zr", 0.3616, 0.5899, 0.8923], ["O", 0.3935, 0.9905, 0.8912], ["O", 0.6598, 0.905, 0.9562], ["Zr", 0.302, 0.4589, 0.7627], ["Zr", 0.8625, 0.6691, 0.8204], ["Al", 0.6715, 0.4896, 0.693], ["O", 0.1904, 0.5016, 0.9191], ["O", 0.9668, 0.9519, 0.6756], ["O", 0.0266, 0.8254, 0.8015], ["O", 0.4015, 0.6579, 0.8497], ["Al", 0.9116, 0.5086, 0.8899], ["Al", 0.9508, 0.4374, 0.826], ["O", 0.8486, 0.2558, 0.8226], ["Al", 0.3178, 0.0483, 0.754], ["O", 0.0466, 0.649, 0.9076], ["O", 0.2318, 0.0953, 0.7813], ["Zr", 0.7071, 0.7991, 0.7662], ["O", 0.9409, 0.0999, 0.9157], ["Al", 0.2225, 0.6225, 0.7024], ["O", 0.1265, 0.2939, 0.7825], ["Zr", 0.8064, 0.0317, 0.8222], ["O", 0.6741, 0.3375, 0.68], ["Al", 0.1689, 0.6464, 0.9383], ["O", 0.4786, 0.4921, 0.8998], ["O", 0.298, 0.6461, 0.7867], ["Zr", 0.1768, 0.3274, 0.831], ["Al", 0.4704, 0.1824, 0.9434], ["O", 0.034, 0.4895, 0.9591], ["Zr", 0.8856, 0.5009, 0.7511], ["O", 0.8943, 0.8034, 0.8549], ["Zr", 0.0038, 0.0046, 0.8784], ["O", 0.0571, 0.8878, 0.9075], ["O", 0.187, 0.4833, 0.7279], ["Zr", 0.0654, 0.1079, 0.76], ["O", 0.1347, 0.7843, 0.9581], ["O", 0.3733, 0.6862, 0.6781], ["O", 0.2211, 0.777, 0.8389], ["O", 0.8371, 0.6686, 0.9573], ["Al", 0.2745, 0.6562, 0.8263], ["O", 0.7735, 0.6396, 0.7755], ["O", 0.9136, 0.3443, 0.8938], ["O", 0.3338, 0.1727, 0.6774], ["Zr", 0.1924, 0.8378, 0.8834], ["Al", 0.3717, 0.7975, 0.7647], ["O", 0.1251, 0.4821, 0.8317], ["Al", 0.332, 0.0223, 0.6947], ["O", 0.9331, 0.5258, 0.7947], ["O", 0.62, 0.3288, 0.9585], ["O", 0.1942, 0.3367, 0.6788], ["O", 0.9083, 0.5381, 0.8507], ["O", 0.8964, 0.3634, 0.7236], ["Al", 0.7243, 0.2519, 0.8948], ["O", 0.5042, 0.4647, 0.6808], ["O", 0.5244, 0.5255, 0.9595], ["Zr", 0.634, 0.1937, 0.8111], ["O", 0.4746, 0.0307, 0.957], ["Al", 0.7822, 0.0497, 0.935], ["O", 0.693, 0.0545, 0.7195], ["O", 0.9027, 0.1965, 0.6766], ["O", 0.7478, 0.6963, 0.9035], ["O", 0.2977, 0.7457, 0.9048], ["Zr", 0.6798, 0.7426, 0.8669], ["Al", 0.3329, 0.3212, 0.6951], ["Zr", 0.4818, 0.8914, 0.9247], ["O", 0.3424, 0.7209, 0.958], ["O", 0.682, 0.4533, 0.7321], ["Al", 0.454, 0.1493, 0.8675], ["O", 0.6386, 0.2256, 0.8601], ["Al", 0.3549, 0.3116, 0.8902], ["O", 0.1955, 0.9867, 0.7243], ["Zr", 0.6507, 0.5231, 0.9289], ["O", 0.4302, 0.0873, 0.8277], ["O", 0.6272, 0.0158, 0.8101], ["Zr", 0.6725, 0.219, 0.7217], ["Zr", 0.0108, 0.8234, 0.7061], ["O", 0.7015, 0.2621, 0.766], ["O", 0.0257, 0.9732, 0.9604], ["O", 0.9307, 0.91, 0.7357], ["Zr", 0.0243, 0.3252, 0.9311], ["O", 0.6856, 0.8087, 0.718], ["O", 0.8534, 0.1975, 0.9595], ["Zr", 0.5305, 0.8542, 0.707], ["O", 0.7099, 0.8146, 0.8127], ["O", 0.456, 0.1211, 0.7279], ["Al", 0.038, 0.3393, 0.702], ["O", 0.1791, 0.8632, 0.6766], ["O", 0.6476, 0.5715, 0.8399], ["Al", 0.9973, 0.8084, 0.9432], ["O", 0.7946, 0.9597, 0.8659], ["O", 0.0145, 0.1831, 0.7241], ["O", 0.5484, 0.7769, 0.8998], ["O", 0.3145, 0.1588, 0.9603], ["O", 0.5212, 0.5753, 0.7601], ["O", 0.2493, 0.3838, 0.8726], ["Al", 0.5006, 0.4162, 0.8271], ["O", 0.0137, 0.6683, 0.7289], ["O", 0.3165, 0.3189, 0.7349], ["O", 0.0773, 0.5073, 0.6784]]}, "structure_after_r2scan": {"lattice_angstrom": [[9.567, 5.524, 0.0], [-9.567, 5.524, 0.0], [0.0, 0.0, 44.072]], "sites_fractional": [["Ga", 0.0117, 0.5012, 0.6382], ["Ga", 0.1707, 0.8351, 0.6346], ["Ga", 0.9993, 0.9948, 0.635], ["Ga", 0.1677, 0.3313, 0.6372], ["Ga", 0.341, 0.6677, 0.6364], ["Ga", 0.3356, 0.1674, 0.6351], ["Ga", 0.5011, 0.4977, 0.6375], ["Ga", 0.6697, 0.84, 0.6344], ["Ga", 0.501, 0.997, 0.6378], ["Ga", 0.6707, 0.3294, 0.6378], ["Ga", 0.8345, 0.665, 0.6374], ["Ga", 0.8425, 0.1681, 0.6369], ["N", 0.1733, 0.6687, 0.6223], ["N", 0.3381, 0.0028, 0.6214], ["N", 0.1669, 0.1642, 0.622], ["N", 0.3367, 0.4982, 0.6226], ["N", 0.5001, 0.8342, 0.6207], ["N", 0.5058, 0.3342, 0.6222], ["N", 0.6671, 0.6669, 0.6235], ["N", 0.8388, 0.0027, 0.6203], ["N", 0.6705, 0.1639, 0.6238], ["N", 0.8395, 0.4984, 0.6239], ["N", 0.9996, 0.8277, 0.6213], ["N", 0.0061, 0.3359, 0.6215], ["Ga", 0.1673, 0.6664, 0.578], ["Ga", 0.3345, 0.0006, 0.5775], ["Ga", 0.1663, 0.1666, 0.5777], ["Ga", 0.3337, 0.4997, 0.5781], ["Ga", 0.4994, 0.8337, 0.5773], ["Ga", 0.5012, 0.3337, 0.5779], ["Ga", 0.6666, 0.6665, 0.5782], ["Ga", 0.8343, 0.0011, 0.577], ["Ga", 0.6671, 0.166, 0.5786], ["Ga", 0.8347, 0.4997, 0.5787], ["Ga", 0.9995, 0.8323, 0.5774], ["Ga", 0.0009, 0.3339, 0.5778], ["N", 0.0, 0.5, 0.5632], ["N", 0.1667, 0.8333, 0.5632], ["N", 0.0, 0.0, 0.5632], ["N", 0.1667, 0.3333, 0.5632], ["N", 0.3333, 0.6667, 0.5632], ["N", 0.3333, 0.1667, 0.5632], ["N", 0.5, 0.5, 0.5632], ["N", 0.6667, 0.8333, 0.5632], ["N", 0.5, 0.0, 0.5632], ["N", 0.6667, 0.3333, 0.5632], ["N", 0.8333, 0.6667, 0.5632], ["N", 0.8333, 0.1667, 0.5632], ["Ga", 0.0, 0.5, 0.5188], ["Ga", 0.1667, 0.8333, 0.5188], ["Ga", 0.0, 0.0, 0.5188], ["Ga", 0.1667, 0.3333, 0.5188], ["Ga", 0.3333, 0.6667, 0.5188], ["Ga", 0.3333, 0.1667, 0.5188], ["Ga", 0.5, 0.5, 0.5188], ["Ga", 0.6667, 0.8333, 0.5188], ["Ga", 0.5, 0.0, 0.5188], ["Ga", 0.6667, 0.3333, 0.5188], ["Ga", 0.8333, 0.6667, 0.5188], ["Ga", 0.8333, 0.1667, 0.5188], ["N", 0.1667, 0.6667, 0.5042], ["N", 0.3333, 1.0, 0.5042], ["N", 0.1667, 0.1667, 0.5042], ["N", 0.3333, 0.5, 0.5042], ["N", 0.5, 0.8333, 0.5042], ["N", 0.5, 0.3333, 0.5042], ["N", 0.6667, 0.6667, 0.5042], ["N", 0.8333, 1.0, 0.5042], ["N", 0.6667, 0.1667, 0.5042], ["N", 0.8333, 0.5, 0.5042], ["N", 0.0, 0.8333, 0.5042], ["N", 1.0, 0.3333, 0.5042], ["Ga", 0.1667, 0.6667, 0.4598], ["Ga", 0.3333, 1.0, 0.4598], ["Ga", 0.1667, 0.1667, 0.4598], ["Ga", 0.3333, 0.5, 0.4598], ["Ga", 0.5, 0.8333, 0.4598], ["Ga", 0.5, 0.3333, 0.4598], ["Ga", 0.6667, 0.6667, 0.4598], ["Ga", 0.8333, 1.0, 0.4598], ["Ga", 0.6667, 0.1667, 0.4598], ["Ga", 0.8333, 0.5, 0.4598], ["Ga", 0.0, 0.8333, 0.4598], ["Ga", 1.0, 0.3333, 0.4598], ["N", 0.0, 0.5, 0.4453], ["N", 0.1667, 0.8333, 0.4453], ["N", 0.0, 0.0, 0.4453], ["N", 0.1667, 0.3333, 0.4453], ["N", 0.3333, 0.6667, 0.4453], ["N", 0.3333, 0.1667, 0.4453], ["N", 0.5, 0.5, 0.4453], ["N", 0.6667, 0.8333, 0.4453], ["N", 0.5, 0.0, 0.4453], ["N", 0.6667, 0.3333, 0.4453], ["N", 0.8333, 0.6667, 0.4453], ["N", 0.8333, 0.1667, 0.4453], ["Ga", 0.0, 0.5, 0.4009], ["Ga", 0.1667, 0.8333, 0.4009], ["Ga", 0.0, 0.0, 0.4009], ["Ga", 0.1667, 0.3333, 0.4009], ["Ga", 0.3333, 0.6667, 0.4009], ["Ga", 0.3333, 0.1667, 0.4009], ["Ga", 0.5, 0.5, 0.4009], ["Ga", 0.6667, 0.8333, 0.4009], ["Ga", 0.5, 0.0, 0.4009], ["Ga", 0.6667, 0.3333, 0.4009], ["Ga", 0.8333, 0.6667, 0.4009], ["Ga", 0.8333, 0.1667, 0.4009], ["N", 0.1667, 0.6667, 0.3864], ["N", 0.3333, 1.0, 0.3864], ["N", 0.1667, 0.1667, 0.3864], ["N", 0.3333, 0.5, 0.3864], ["N", 0.5, 0.8333, 0.3864], ["N", 0.5, 0.3333, 0.3864], ["N", 0.6667, 0.6667, 0.3864], ["N", 0.8333, 1.0, 0.3864], ["N", 0.6667, 0.1667, 0.3864], ["N", 0.8333, 0.5, 0.3864], ["N", 0.0, 0.8333, 0.3864], ["N", 1.0, 0.3333, 0.3864], ["H", 0.3333, 1.0, 0.3632], ["H", 0.1667, 0.1667, 0.3632], ["H", 0.3333, 0.5, 0.3632], ["H", 0.5, 0.8333, 0.3632], ["H", 0.6667, 0.6667, 0.3632], ["H", 0.6667, 0.1667, 0.3632], ["H", 0.8333, 0.5, 0.3632], ["H", 0.0, 0.8333, 0.3632], ["H", 1.0, 0.3333, 0.3632], ["Ga", 0.9988, 0.4986, 0.0002], ["Ga", 0.1628, 0.8278, 0.9999], ["Ga", 0.9978, 0.9951, 0.0022], ["Ga", 0.1629, 0.3298, 0.0011], ["Ga", 0.3333, 0.6729, 0.9985], ["Ga", 0.3279, 0.1667, 0.0032], ["Ga", 0.4983, 0.5032, 0.0001], ["Ga", 0.6625, 0.8423, 0.9965], ["Ga", 0.4942, 0.0034, 0.9988], ["Ga", 0.6592, 0.334, 0.9991], ["Ga", 0.8273, 0.6652, 0.9999], ["Ga", 0.8322, 0.1717, 0.0012], ["N", 0.165, 0.6649, 0.0151], ["N", 0.3269, 0.9972, 0.0147], ["N", 0.1614, 0.1642, 0.0163], ["N", 0.329, 0.5021, 0.0131], ["N", 0.4987, 0.8389, 0.0138], ["N", 0.495, 0.3351, 0.0157], ["N", 0.6657, 0.6759, 0.0137], ["N", 0.8321, 0.0018, 0.0134], ["N", 0.6623, 0.168, 0.0139], ["N", 0.8294, 0.4982, 0.0134], ["N", 0.9965, 0.828, 0.0152], ["N", 0.9993, 0.3339, 0.0156], ["Ga", 0.1669, 0.6664, 0.0588], ["Ga", 0.3325, 0.9988, 0.0589], ["Ga", 0.166, 0.1665, 0.0599], ["Ga", 0.3329, 0.5008, 0.0581], ["Ga", 0.5002, 0.8341, 0.0581], ["Ga", 0.5, 0.3342, 0.0593], ["Ga", 0.667, 0.669, 0.0581], ["Ga", 0.8324, 0.9995, 0.0584], ["Ga", 0.6655, 0.1668, 0.0584], ["Ga", 0.8328, 0.4997, 0.0583], ["Ga", 0.9998, 0.832, 0.0591], ["Ga", 0.0002, 0.3337, 0.0593], ["N", 0.0, 0.5, 0.0735], ["N", 0.1667, 0.8333, 0.0735], ["N", 0.0, 0.0, 0.0735], ["N", 0.1667, 0.3333, 0.0735], ["N", 0.3333, 0.6667, 0.0735], ["N", 0.3333, 0.1667, 0.0735], ["N", 0.5, 0.5, 0.0735], ["N", 0.6667, 0.8333, 0.0735], ["N", 0.5, 0.0, 0.0735], ["N", 0.6667, 0.3333, 0.0735], ["N", 0.8333, 0.6667, 0.0735], ["N", 0.8333, 0.1667, 0.0735], ["Ga", 0.0, 0.5, 0.1179], ["Ga", 0.1667, 0.8333, 0.1179], ["Ga", 0.0, 0.0, 0.1179], ["Ga", 0.1667, 0.3333, 0.1179], ["Ga", 0.3333, 0.6667, 0.1179], ["Ga", 0.3333, 0.1667, 0.1179], ["Ga", 0.5, 0.5, 0.1179], ["Ga", 0.6667, 0.8333, 0.1179], ["Ga", 0.5, 0.0, 0.1179], ["Ga", 0.6667, 0.3333, 0.1179], ["Ga", 0.8333, 0.6667, 0.1179], ["Ga", 0.8333, 0.1667, 0.1179], ["N", 0.1667, 0.6667, 0.1324], ["N", 0.3333, 1.0, 0.1324], ["N", 0.1667, 0.1667, 0.1324], ["N", 0.3333, 0.5, 0.1324], ["N", 0.5, 0.8333, 0.1324], ["N", 0.5, 0.3333, 0.1324], ["N", 0.6667, 0.6667, 0.1324], ["N", 0.8333, 1.0, 0.1324], ["N", 0.6667, 0.1667, 0.1324], ["N", 0.8333, 0.5, 0.1324], ["N", 0.0, 0.8333, 0.1324], ["N", 1.0, 0.3333, 0.1324], ["Ga", 0.1667, 0.6667, 0.1768], ["Ga", 0.3333, 1.0, 0.1768], ["Ga", 0.1667, 0.1667, 0.1768], ["Ga", 0.3333, 0.5, 0.1768], ["Ga", 0.5, 0.8333, 0.1768], ["Ga", 0.5, 0.3333, 0.1768], ["Ga", 0.6667, 0.6667, 0.1768], ["Ga", 0.8333, 1.0, 0.1768], ["Ga", 0.6667, 0.1667, 0.1768], ["Ga", 0.8333, 0.5, 0.1768], ["Ga", 0.0, 0.8333, 0.1768], ["Ga", 1.0, 0.3333, 0.1768], ["N", 0.0, 0.5, 0.1913], ["N", 0.1667, 0.8333, 0.1913], ["N", 0.0, 0.0, 0.1913], ["N", 0.1667, 0.3333, 0.1913], ["N", 0.3333, 0.6667, 0.1913], ["N", 0.3333, 0.1667, 0.1913], ["N", 0.5, 0.5, 0.1913], ["N", 0.6667, 0.8333, 0.1913], ["N", 0.5, 0.0, 0.1913], ["N", 0.6667, 0.3333, 0.1913], ["N", 0.8333, 0.6667, 0.1913], ["N", 0.8333, 0.1667, 0.1913], ["Ga", 0.0, 0.5, 0.2357], ["Ga", 0.1667, 0.8333, 0.2357], ["Ga", 0.0, 0.0, 0.2357], ["Ga", 0.1667, 0.3333, 0.2357], ["Ga", 0.3333, 0.6667, 0.2357], ["Ga", 0.3333, 0.1667, 0.2357], ["Ga", 0.5, 0.5, 0.2357], ["Ga", 0.6667, 0.8333, 0.2357], ["Ga", 0.5, 0.0, 0.2357], ["Ga", 0.6667, 0.3333, 0.2357], ["Ga", 0.8333, 0.6667, 0.2357], ["Ga", 0.8333, 0.1667, 0.2357], ["N", 0.1667, 0.6667, 0.2502], ["N", 0.3333, 1.0, 0.2502], ["N", 0.1667, 0.1667, 0.2502], ["N", 0.3333, 0.5, 0.2502], ["N", 0.5, 0.8333, 0.2502], ["N", 0.5, 0.3333, 0.2502], ["N", 0.6667, 0.6667, 0.2502], ["N", 0.8333, 1.0, 0.2502], ["N", 0.6667, 0.1667, 0.2502], ["N", 0.8333, 0.5, 0.2502], ["N", 0.0, 0.8333, 0.2502], ["N", 1.0, 0.3333, 0.2502], ["H", 0.3333, 1.0, 0.2734], ["H", 0.1667, 0.1667, 0.2734], ["H", 0.3333, 0.5, 0.2734], ["H", 0.5, 0.8333, 0.2734], ["H", 0.6667, 0.6667, 0.2734], ["H", 0.6667, 0.1667, 0.2734], ["H", 0.8333, 0.5, 0.2734], ["H", 0.0, 0.8333, 0.2734], ["H", 1.0, 0.3333, 0.2734], ["O", 0.5193, 0.831, 0.7573], ["Zr", 0.8449, 0.0026, 0.7035], ["O", 0.7351, 0.4225, 0.9053], ["O", 0.1878, 0.1711, 0.9052], ["O", 0.1701, 0.9897, 0.8571], ["O", 0.4579, 0.2361, 0.9063], ["O", 0.4037, 0.2835, 0.8544], ["O", 0.4681, 0.9915, 0.6798], ["O", 0.3067, 0.7673, 0.7246], ["O", 0.8161, 0.6457, 0.68], ["O", 0.3505, 0.4229, 0.8096], ["O", 0.6618, 0.0875, 0.9124], ["O", 0.858, 0.0048, 0.781], ["Al", 0.1543, 0.1364, 0.9439], ["O", 0.5663, 0.3702, 0.7971], ["Zr", 0.2133, 0.9489, 0.8149], ["O", 0.0215, 0.1272, 0.8393], ["O", 0.6694, 0.9024, 0.6725], ["Al", 0.6049, 0.4895, 0.7669], ["O", 0.3161, 0.9182, 0.7766], ["O", 0.1387, 0.2766, 0.96], ["Zr", 0.3519, 0.5878, 0.892], ["O", 0.3857, 0.9884, 0.8903], ["O", 0.6545, 0.9052, 0.9562], ["Zr", 0.2889, 0.4507, 0.7628], ["Zr", 0.8532, 0.6691, 0.8212], ["Al", 0.6678, 0.4901, 0.6936], ["O", 0.1827, 0.5012, 0.9191], ["O", 0.9611, 0.9497, 0.6755], ["O", 0.0159, 0.8275, 0.8024], ["O", 0.3873, 0.6554, 0.8495], ["Al", 0.9037, 0.5091, 0.8906], ["Al", 0.9391, 0.4386, 0.8265], ["O", 0.8389, 0.2575, 0.8231], ["Al", 0.3108, 0.0475, 0.7539], ["O", 0.0387, 0.6497, 0.9082], ["O", 0.2211, 0.0929, 0.7805], ["Zr", 0.6748, 0.7905, 0.7706], ["O", 0.9338, 0.1012, 0.9159], ["Al", 0.2168, 0.6157, 0.7016], ["O", 0.1139, 0.2907, 0.7831], ["Zr", 0.7952, 0.035, 0.8236], ["O", 0.6698, 0.3373, 0.6806], ["Al", 0.1623, 0.646, 0.9383], ["O", 0.4701, 0.4918, 0.9006], ["O", 0.2783, 0.6382, 0.7864], ["Zr", 0.1645, 0.3276, 0.8314], ["Al", 0.4672, 0.1841, 0.9436], ["O", 0.0294, 0.4895, 0.9593], ["Zr", 0.8759, 0.4899, 0.7512], ["O", 0.8843, 0.8076, 0.8547], ["Zr", 0.9949, 0.0049, 0.8786], ["O", 0.0498, 0.8884, 0.9075], ["O", 0.1786, 0.4784, 0.7277], ["Zr", 0.0484, 0.0994, 0.7619], ["O", 0.1297, 0.785, 0.9583], ["O", 0.3698, 0.6808, 0.6782], ["O", 0.2103, 0.7762, 0.8388], ["O", 0.8331, 0.6713, 0.9574], ["Al", 0.2609, 0.6541, 0.8261], ["O", 0.7541, 0.6482, 0.7787], ["O", 0.905, 0.3448, 0.8943], ["O", 0.3311, 0.1695, 0.6777], ["Zr", 0.1844, 0.8376, 0.8833], ["Al", 0.3467, 0.7874, 0.7638], ["O", 0.1123, 0.4818, 0.8325], ["Al", 0.3283, 0.0172, 0.6947], ["O", 0.917, 0.5238, 0.7952], ["O", 0.6164, 0.33, 0.9587], ["O", 0.1878, 0.3303, 0.679], ["O", 0.9008, 0.5405, 0.8516], ["O", 0.8898, 0.3575, 0.7231], ["Al", 0.7154, 0.2522, 0.8948], ["O", 0.4996, 0.4623, 0.681], ["O", 0.521, 0.5273, 0.96], ["Zr", 0.625, 0.1969, 0.8105], ["O", 0.4697, 0.0312, 0.9571], ["Al", 0.7747, 0.0506, 0.935], ["O", 0.6849, 0.0491, 0.72], ["O", 0.8937, 0.1905, 0.6771], ["O", 0.7405, 0.6999, 0.9036], ["O", 0.2886, 0.7457, 0.9051], ["Zr", 0.6691, 0.746, 0.8669], ["Al", 0.3283, 0.3175, 0.6953], ["Zr", 0.4736, 0.8908, 0.9245], ["O", 0.3367, 0.7207, 0.9579], ["O", 0.6791, 0.4619, 0.733], ["Al", 0.446, 0.1484, 0.8672], ["O", 0.6305, 0.2241, 0.86], ["Al", 0.3492, 0.3115, 0.8906], ["O", 0.196, 0.9776, 0.7237], ["Zr", 0.6467, 0.5281, 0.929], ["O", 0.4216, 0.089, 0.8271], ["O", 0.6196, 0.0213, 0.8085], ["Zr", 0.6657, 0.2132, 0.7209], ["Zr", 0.0086, 0.8221, 0.7058], ["O", 0.6975, 0.2665, 0.765], ["O", 0.0238, 0.9753, 0.9606], ["O", 0.9427, 0.9208, 0.7342], ["Zr", 0.0181, 0.3235, 0.9311], ["O", 0.6855, 0.8137, 0.7228], ["O", 0.8477, 0.1981, 0.9596], ["Zr", 0.524, 0.8491, 0.7078], ["O", 0.6812, 0.8162, 0.8165], ["O", 0.4524, 0.1192, 0.7286], ["Al", 0.03, 0.3333, 0.7022], ["O", 0.1757, 0.8599, 0.676], ["O", 0.6386, 0.5728, 0.8405], ["Al", 0.9933, 0.8102, 0.9433], ["O", 0.7864, 0.9644, 0.8671], ["O", 0.0036, 0.1811, 0.7258], ["O", 0.5384, 0.7762, 0.8996], ["O", 0.3124, 0.1619, 0.9607], ["O", 0.506, 0.5725, 0.7613], ["O", 0.2419, 0.3823, 0.8726], ["Al", 0.4923, 0.4172, 0.8275], ["O", 0.9959, 0.6628, 0.7298], ["O", 0.3131, 0.3178, 0.735], ["O", 0.0709, 0.5024, 0.6782]]}, "definitions": "The barrier for holes is the channel's valence edge less the insulator's, and that for electrons is the insulator's conduction edge less the channel's. By our own rule, the glass's valence edge passes over one filled level for every 20 anions, which in oxides usually puts it 0.2 to 0.7 eV under the highest, and with nitrogen can put it further. Its conduction edge passes over up to as many empty levels that are spread over fewer than ten atoms.", "run_times": ["r²SCAN and HSE06 on the channel's crystal (4 atoms): 11 s on 16 vCPUs (Intel Xeon).", "melt, quench and vibrations of the glass with PET-MAD, 6 runs (110 atoms): 1,083 to 4,447 s each on 4 vCPUs (AMD EPYC, Intel Xeon).", "r²SCAN relaxation of the glass in the DFT code, 6 runs (110 atoms): 102 to 348 s each on 16 vCPUs (AMD EPYC, Intel Xeon).", "levels of the glass in the DFT code, once with HSE06 and twice with dielectric-dependent PBE0, 6 runs (110 atoms): 188 to 1,112 s each on 16 vCPUs (AMD EPYC, Intel Xeon).", "melt and quench of the insulator on the channel with PET-MAD, 10 runs (287 atoms): 659 to 1,828 s each on 16 vCPUs (AMD EPYC, Intel Xeon).", "r²SCAN relaxation of the stack in the DFT code, 10 runs (377 atoms): 297 to 1,353 s each on 16 vCPUs (AMD EPYC, Intel Xeon)."]}